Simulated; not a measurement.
{"formula": "BaScP", "space_group": "P4/nmm", "property": "magnetic ground state among collinear orders", "method": {"name": "r²SCAN+rVV10", "program": "dft", "known_error": "On metals with no moment on V to Ni or in an f shell in our tests, it told rightly whether a magnet has a net moment or is an antiferromagnet in 4 of 7, gave moments to 7 of 18 that have no magnetic order, and made weak magnets' moments several times too large. Its competing phases and elements may have used any of our builds. Put on one zero, their energies agreed within 0.13 meV per atom in nine of ten, but about one magnetic run in fifty ended in another state."}, "notes": ["The moments are spins alone, and a site's is that within a sphere whose radius is about 0.4 of its atom's shortest bond.", "The polarisation is averaged over about 0.1 eV."], "caution": "Some of these results are doubtful; see the notes after them.", "values": {"magnetic_order": "ferromagnetic", "kind_of_order_is_decided_in_this_method": true, "net_moment_μB_per_formula_unit": 0.1, "magnetisation_T": 0.012, "site_moments_μB": {"Ba": -0.04, "Sc": 0.25}, "spin_polarisation_at_fermi_level_percent": 19, "list_of_orders": [{"order": "parallel spins", "energy_meV_per_magnetic_atom": 0}, {"order": "spins opposed in half of the Sc–Sc pairs at 10.29 Å", "energy_meV_per_magnetic_atom": 9.1}, {"order": "spins opposed in all of the Sc–Sc pairs at 10.29 Å", "energy_meV_per_magnetic_atom": 17.2}, {"order": "no moments", "energy_meV_per_magnetic_atom": 24}]}, "structure": {"origin_choice": 2, "cell": {"a": 4.261, "c": 10.315}, "sites": [["Ba", "2c", 0.25, 0.25, 0.3075], ["Sc", "2a", 0.75, 0.25, 0], ["P", "2c", 0.25, 0.25, 0.8422]], "relaxed_in": "r²SCAN+rVV10", "starting_structure": "a calculated one from the Alexandria database"}, "ground_state": {"method": "r²SCAN+rVV10", "program": "dft", "energy_above_hull_meV_per_atom": 41}, "notes_on_the_results": {"notes": ["By their coarse meshes of k-points, the list's energies can be several meV off.", "DFT often gives a metal weak moments that the real one lacks, so this one's may not be real.", "This is the lowest state found from ten collinear starts. The list's distances and energies, per Sc, are from rougher runs with fewer k-points, on the structure relaxed from parallel spins. With the two compared states relaxed and with the full k-points, the best other state of short period (spins opposed in all of the pairs at 10.29 Å) lies 11.0 meV per Sc higher. An order that turns over less often, as with two layers up and two down, or unevenly, as with one spin in four, lies closer to parallel spins, at +6.7 meV per Sc with the full k-points, but isn't counted as the best other state.", "The best other state, which lay at +17.2 meV per Sc in the rougher runs, has relaxed into a structure that differs from the ground state's by a strain of up to 1.6% and shifts of up to 0.04 Å. A start with parallel spins that is relaxed from there reaches no clearly lower form."]}}